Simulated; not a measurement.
{"formula": "TaNb2Se4", "space_group": "C2/m", "property": "plasma frequency and Fermi velocity", "method": {"name": "r²SCAN", "program": "The DFT code and BoltzTraP2 26.3.1", "known_error": "In our tests on 28 metals, its plasma frequencies missed the measured ones by 13% in the median and were mostly too high, most of all in the magnets Fe and FeSn, at 1.7 and 2.6 times the measured."}, "notes": ["BoltzTraP2 interpolated the bands from 406 irreducible k-points. The sums over the Fermi surface are at 300 K, without spin–orbit coupling, averaged over magnetic domains. The plasma frequency is Drude's, unscreened. All electrons are taken to have one mean free path λ, which isn't calculated. Correlations that make electrons heavier are left out.", "These are the figures of the magnetic order that is given, and can change much with that order.", "The remaining notes are on the crystal's structure and ground state.", "The magnetic orders were compared without spin–orbit coupling, which is strong on Ta, and can change which is lowest."], "caution": "The crystal's structure or ground state is in some doubt; see the notes after the results.", "values": {"plasma_frequency_eV": 2.19, "rms_fermi_velocity_1e5_m_per_s": 3.5, "resistivity_times_mean_free_path_1e-16_ohm_m2": 37.0, "lowest_plasma_frequency_eV": 1.39, "highest_plasma_frequency_eV": 2.8, "resistivity_times_mean_free_path_along_best_axis_1e-16_ohm_m2": 23.0, "resistivity_times_mean_free_path_along_worst_axis_1e-16_ohm_m2": 85.9}, "structure": {"cell": {"a": 14.095, "b": 3.442, "c": 6.396, "beta": 114.59}, "sites": [["Ta", "2a", 0, 0, 0], ["Nb", "4i", 0.2573, 0, 0.33], ["Se", "4i", 0.1017, 0, 0.4435], ["Se", "4i", 0.3635, 0, 0.0273]], "relaxed_in": "r²SCAN", "starting_structure": "a calculated one from the Alexandria database"}, "ground_state": {"method": "r²SCAN", "program": "dft", "energy_above_hull_meV_per_atom": 79, "magnetic_order": "antiferromagnetic"}, "notes_on_the_results": {"notes": ["The plasma frequency is 2.80 eV along b, 2.16 at 28° from [101] and 1.39 at 16° from [10−1], with a root mean square of 2.19. On their own k-mesh, these sums have 0.30 states per eV and atom at the Fermi level.", "The resistivity times λ is 23.0 × 10⁻¹⁶ Ω m² along b, 38.7 at 29° from [101] and 85.9 at 15° from [10−1], with a harmonic mean of 37.0.", "The remaining notes are on the crystal's structure and ground state.", "DFT often gives a metal weak moments that the real one lacks, so this one's may not be real."]}, "run_times": {"this_property": ["r²SCAN single point with band energies, 3 runs (14 atoms, 384 k-points, spin-polarised): from 67 s (bands at 320 k-points) to 1.8 min (bands at 406 k-points) on 16 vCPUs, summing to 4.2 min.", "BoltzTraP2, band interpolation and Boltzmann transport, 2 runs (14 atoms, 10 bands): 4 s (172 irreducible k-points) and 5 s (406 irreducible k-points) on 4 vCPUs (AMD EPYC).", "Together these used 68 vCPU-minutes."]}}